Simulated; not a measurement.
{"formula": "Na3Mg2NpS6", "space_group": "C2/m", "property": "magnetic ground state among collinear orders", "method": {"name": "r²SCAN", "program": "dft", "known_error": "On compounds of Ce, Yb and the actinides in our tests, it told rightly whether a magnet has a net moment or is an antiferromagnet in 29 of 41, and gave moments to 30 of 43 that have no magnetic order."}, "notes": ["The moments are spins alone, and a site's is that within a sphere whose radius is about 0.4 of its atom's shortest bond.", "A label such as S1 counts that element's sites, in the structure's order.", "The values with spin–orbit coupling rest on a further run, with no atom moved and the spins started along c. All the others leave it out. A small change in an actinide's spin doesn't show that the coupling matters little.", "A partly filled 5f shell has several states in r²SCAN, and a calculation can end in one that is up to 0.1 eV per atom above the lowest, with another gap and another ranking of the magnetic orders.", "The moments on neptunium are the spins alone, without the orbital moment, which opposes the spin and is usually as large or larger. The real moments on neptunium, and their order, may be quite different, or they may vanish.", "r²SCAN puts the filled 5f levels of neptunium too high and the empty ones too low, so the real gap may be much wider than r²SCAN's.", "With spin–orbit coupling a gap in r²SCAN is usually too narrow, so it needn't be nearer the real one than the gap without."], "caution": "Some of these results are doubtful; see the notes after them.", "structure": {"cell": {"a": 6.574, "b": 11.393, "c": 6.968, "beta": 108.3}, "sites": [["Na", "2a", 0, 0, 0], ["Na", "4g", 0, 0.3321, 0], ["Mg", "4h", 0, 0.1667, 0.5], ["Np", "2d", 0, 0.5, 0.5], ["S", "4i", 0.2422, 0, 0.7201], ["S", "8j", 0.2393, 0.3342, 0.7208]], "relaxed_in": "r²SCAN", "starting_structure": "a calculated one from the Alexandria database"}, "values": {"magnetic_order": "antiferromagnetic", "kind_of_order_is_decided_in_this_method": true, "net_moment_μB_per_formula_unit": 0.0, "site_moments_μB": {"Np": [2.37, -2.37], "S1": [0.07, -0.07], "S2": [0.07, -0.07]}, "with_spin_orbit": {"sizes_of_spin_moments_μB": {"Np": 2.18}}, "without_it_on_the_same_k_points": {"sizes_of_spin_moments_μB": {"Np": 2.37}}, "list_of_orders": [{"order": "spins opposed in 2/3 of the Np–Np pairs at 6.58 Å and none at 6.97 Å", "energy_meV_per_magnetic_atom": -3.4}, {"order": "the ground state's order (spins opposed in 2/3 of the Np–Np pairs at 6.58 Å and all at 6.97 Å)", "energy_meV_per_magnetic_atom": -3.4}, {"order": "parallel spins", "energy_meV_per_magnetic_atom": 0}, {"order": "spins opposed in none of the Np–Np pairs at 6.58 Å and all at 6.97 Å", "energy_meV_per_magnetic_atom": 0.2}]}, "ground_state": {"method": "r²SCAN", "program": "dft", "energy_above_hull_meV_per_atom": 19}, "notes_on_the_results": {"notes": ["By their coarse meshes of k-points, the list's energies can be several meV off.", "Spins are opposed in 2/3 of the Np–Np pairs at 6.58 Å and in all at 6.97 Å. With its spins parallel, the net moment is 2.00 μB per formula unit, which counts the spin outside the spheres too.", "This is the lowest state found from seven collinear starts. The list's distances and energies, per Np, are from rougher runs with fewer k-points, on the structure relaxed from parallel spins. With the full k-points, and relaxed only where that promised a gain, this state lies 3.4 meV per Np below parallel spins. Relaxing this order promised next to no gain, so its structure is the one to which the parallel start relaxed. The list leaves out the state without moments, which lies at +976.", "A run with spin–orbit coupling can settle in several states, so it was started both afresh and from the saved density of a run without the coupling. The start from the density gives the values with the coupling, since it ended 25 meV per Np atom below the fresh start, which had a gap of 0.66 eV. These starts can't rule out a still lower state. Each run that read the density was on the DFT code, and its time includes a repeat of the run that saved it."]}}